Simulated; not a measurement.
{"formula": "GaNbO4", "space_group": "C2/m", "property": "effective masses", "method": {"name": "r²SCAN without spin–orbit coupling or phonons, as the bare bands' conductivity masses, averaged over each edge's carriers at 300 K", "program": "The DFT code and BoltzTraP2 26.3.1", "known_error": "We have no test on bands as narrow as its holes', whose masses depend strongly on the functional, and whose real carriers often hop as small polarons, while in our tests the electrons' masses of 12 semiconductors were 8% off HSE06's."}, "notes": ["A carrier's mass is the harmonic mean over directions.", "The distance to the next band is the least at one k-point, among the states within 0.1 eV of the edge.", "Values are capped at 50 mₑ. A heavier mass is only rough, and the interpolation's noise can make it far too light.", "Coordinates of k are in the reciprocal axes of the conventional cell.", "The remaining notes are on the crystal's structure and ground state.", "In a wide-gap oxide of Ti, V, Nb, Ta, Mo or W, the gap in r²SCAN is typically 0 to 15% below the measured edge of absorption, by our tests."], "values": {"electron_mass_mₑ": 1.8, "electron_masses_by_direction_mₑ": {"along b": 0.75, "at 33° from the normal to the ab plane": 3.4, "at 33° from a": "over 50"}, "electron_density_of_states_mass_mₑ": 5.1, "effective_density_of_conduction_states_at_300_K_per_cm3": 2.9e+20, "conduction_bottom_at": "near k = (0.52, 0, 0.24)", "distance_to_the_next_conduction_band_eV": 0.31, "hole_mass_mₑ": 3.3, "hole_masses_by_direction_mₑ": {"along b": 1.3, "at 5° from a": 14, "at 5° from the normal to the ab plane": 20}, "hole_density_of_states_mass_mₑ": 9.7, "effective_density_of_valence_states_at_300_K_per_cm3": 7.6e+20, "valence_top_at": "near k = (0, 0.53, 0)", "distance_to_the_next_valence_band_eV": 0.01}, "structure": {"cell": {"a": 12.491, "b": 3.795, "c": 6.622, "beta": 107.9}, "sites": [["Ga", "4i", 0.1976, 0, 0.316], ["Nb", "4i", 0.1035, 0, 0.7323], ["O", "4i", 0.0543, 0, 0.3649], ["O", "4i", 0.1379, 0, 0.0162], ["O", "4i", 0.259, 0, 0.6454], ["O", "4i", 0.3622, 0, 0.2979]], "relaxed_in": "r²SCAN", "starting_structure": "a calculated one from the Materials Project"}, "ground_state": {"method": "r²SCAN", "program": "dft", "energy_above_hull_meV_per_atom": 0, "magnetic_order": "none"}, "notes_on_the_results": {"notes": ["Electrons, whose edge lies at a point near k = (0.52, 0, 0.24): 0.75 mₑ along b, 3.36 at 33° from the normal to the ab plane and 250 at 33° from a, with a harmonic mean of 1.84. Their density-of-states mass, with all bands and valleys, is 5.06 mₑ. At the edge's own wavevector, the next band lies 0.56 eV higher. Among the states within 0.1 eV of the edge, that vertical distance falls to about 0.31 eV."]}, "run_times": {"this_property": ["r²SCAN single point with band energies, 5 runs (12 atoms, 72 k-points): from 6 s (bands at 109 k-points) to 12 s (bands at 258 k-points) on 16 vCPUs, summing to 46 s.", "r²SCAN single point with band energies (12 atoms, 72 k-points, bands at 2 k-points): 6 s on 4 vCPUs (AMD EPYC).", "BoltzTraP2, band interpolation and Boltzmann transport (12 atoms, 6 bands, 616 irreducible k-points): 13 s on 4 vCPUs (Intel Xeon).", "Together these used 14 vCPU-minutes."]}}